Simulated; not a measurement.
{"formula": "Hf2TiNi4Sb4", "space_group": "I-42m", "property": "Bader charges", "method": {"name": "r²SCAN, with Bader's analysis of the density", "program": "our DFT code", "known_error": "In our tests on over 100 crystals, our DFT code's and VASP's mean charges of an element differed by 0.01 e in the median, and by about 0.3 e at most, in perchlorates, where our DFT code's match a calculation with all the electrons."}, "notes": ["A Bader charge is not an oxidation state: in a salt it's usually smaller, and in an alloy it also counts how the atoms share the space.", "Our own script averages the atoms' charges, and gives any maximum of the density on a bond between two like atoms of a non-metal or metalloid to those atoms.", "The values leave out spin–orbit coupling."], "caution": "The crystal's structure or ground state is in some doubt; see the notes after the results.", "values": {"mean_charges_e": {"Hf": 1.61, "Ti": 1.42, "Ni": -0.75, "Sb": -0.4}, "mean_basin_volumes_Å3": {"Hf": 14.2, "Ti": 11.1, "Ni": 16.2, "Sb": 27.0}}, "structure": {"cell": {"a": 5.988, "c": 11.842}, "sites": [["Hf", "4d", 0, 0.5, 0.25], ["Ti", "2a", 0, 0, 0], ["Ni", "8i", 0.2344, 0.2344, 0.1264], ["Sb", "4c", 0, 0.5, 0], ["Sb", "4e", 0, 0, 0.2637]], "relaxed_in": "r²SCAN", "starting_structure": "a calculated one from the Open Quantum Materials Database"}, "ground_state": {"method": "r²SCAN", "program": "our DFT code", "energy_above_hull_meV_per_atom": 9, "magnetic_order": "none"}, "notes_on_the_results": {"notes": ["The remaining notes are on the crystal's structure and ground state.", "Without spin–orbit coupling, a narrow gap in r²SCAN of a compound of Sb, Te, Hg or Tl can be too wide as well as too narrow."]}, "run_times": {"this_property": ["Our DFT code, r²SCAN single point with Bader charges (11 atoms, 200 k-points): 47 s on 4 vCPUs (AMD EPYC)."]}}